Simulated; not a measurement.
{"formula": "TaRu3", "space_group": "P-6m2", "property": "Raman spectrum", "method": {"name": "harmonic modes at Γ, from force constants by perturbation theory in r²SCAN", "program": "The DFT code, with our own scripts for the modes and their symmetries", "known_error": "In our tests on 8 metals, half of 23 measured Raman lines were met within 2.1%, but three were 13 to 15% off."}, "notes": ["The lines' areas aren't calculated.", "The k-points can move a metal's low modes far: in our tests a denser mesh raised one by half in one metal, and made a large imaginary one real in another.", "The values leave out spin–orbit coupling."], "caution": "Some of these results are doubtful; see the notes after them.", "structure": {"cell": {"a": 2.754, "c": 8.909}, "sites": [["Ta", "1a", 0, 0, 0], ["Ru", "1b", 0, 0, 0.5], ["Ru", "2h", "1/3", "2/3", 0.2661]], "relaxed_in": "r²SCAN", "starting_structure": "an ordered model of a disordered alloy, made by putting other elements into a structure from the Materials Project or the Crystallography Open Database and relaxing it with the learned potential PET-OMat"}, "values": {"lines_allowed_by_symmetry": 4, "strongest_line_cm-1": null, "strongest_line_percent_of_area": null, "strongest_line_efficiency_1e-9_per_cm_per_sr": null, "total_efficiency_1e-9_per_cm_per_sr": null, "lines": [{"frequency_cm-1": 36, "symmetry": "E′", "kinetic_energy_and_motion": "Ta 63%, Ru 37%"}, {"frequency_cm-1": 88, "symmetry": "E″", "kinetic_energy_and_motion": "Ru 100%"}, {"frequency_cm-1": 192, "symmetry": "E′", "kinetic_energy_and_motion": "Ru 100%"}, {"frequency_cm-1": 195, "symmetry": "A1′", "kinetic_energy_and_motion": "Ru 100%"}], "optical_modes_by_where_symmetry_allows_them": {"Raman": "A1′ + E″", "infrared": "2A2″", "Raman and infrared": "2E′"}}, "ground_state": {"method": "r²SCAN", "program": "dft", "energy_above_hull_meV_per_atom": 311, "magnetic_order": "none"}, "notes_on_the_results": {"notes": ["In r²SCAN the crystal has no gap, so any laser would be in resonance.", "A separate calculation of its harmonic spectrum, by frozen waves, found no imaginary mode at its own wavevectors.", "The remaining notes are on the crystal's structure and ground state.", "Another structure of this formula, one from the Materials Project in space group Pm-3m, lies 246 meV per atom below the crystal."]}, "run_times": {"this_property": ["r²SCAN DFPT Γ-point phonons with their ground state (4 atoms, 4,608 k-points): 4.8 min on 16 vCPUs (AMD EPYC)."]}}